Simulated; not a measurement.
{"formula": "HfTiSi2", "space_group": "Pmn2_1", "property": "band gap", "method": {"name": "HSE06, without phonons or spin–orbit coupling, but for the values that name the coupling", "program": "dft", "known_error": "In our tests HSE06 closed several narrow gaps, of up to 0.3 eV, and an optical one of 0.75 eV. A zero can also be false where the real crystal has a lower symmetry."}, "values": {"band_gap_eV": 0.0, "band_gap_with_spin_orbit_eV": 0.0}, "structure": {"cell": {"a": 3.7, "b": 6.686, "c": 5.124}, "sites": [["Hf", "2a", 0, 0.0751, 0], ["Ti", "2a", 0, 0.5748, 0.2468], ["Si", "2a", 0, 0.22, 0.5146], ["Si", "2a", 0, 0.6927, 0.732]], "relaxed_in": "r²SCAN", "starting_structure": "a calculated one from the Open Quantum Materials Database"}, "ground_state": {"method": "r²SCAN", "program": "dft", "energy_above_hull_meV_per_atom": 11, "band_gap_eV": 0.0, "band_gap_with_spin_orbit_eV": 0.0, "magnetic_order": "none"}, "notes_on_the_results": {"notes": ["The valence and conduction bands overlap, by at least 0.53 eV.", "When HSE06 is made self-consistent with spin–orbit coupling, any gap is still under 0.05 eV."]}, "run_times": {"this_property": ["HSE06 single point with band energies (8 atoms, 128 k-points, bands at 10 k-points): 29 s on 16 vCPUs (AMD EPYC).", "HSE06+SOC single point with band energies (8 atoms, 128 k-points, bands at 3 k-points): 4.4 min on 16 vCPUs (AMD EPYC).", "Together these used 78 vCPU-minutes."]}}